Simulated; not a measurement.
{"formula": "Y7SbS5", "space_group": "Cmcm", "property": "plasma frequency and Fermi velocity", "method": {"name": "r²SCAN", "program": "The DFT code and BoltzTraP2 26.3.1", "known_error": "In our tests on 28 metals, its plasma frequencies missed the measured ones by 13% in the median and were mostly too high, most of all in the magnets Fe and FeSn, at 1.7 and 2.6 times the measured."}, "notes": ["BoltzTraP2 interpolated the bands from 1251 irreducible k-points. The sums over the Fermi surface are at 300 K, without spin–orbit coupling. The plasma frequency is Drude's, unscreened. All electrons are taken to have one mean free path λ, which isn't calculated. Correlations that make electrons heavier are left out."], "structure": {"cell": {"a": 3.981, "b": 12.915, "c": 23.277}, "sites": [["Y", "4c", 0, 0.4771, 0.25], ["Y", "8f", 0, 0.0969, 0.6136], ["Y", "8f", 0, 0.1759, 0.1729], ["Y", "8f", 0, 0.3623, 0.5366], ["Sb", "4c", 0, 0.7994, 0.25], ["S", "4a", 0, 0, 0], ["S", "8f", 0, 0.2739, 0.0701], ["S", "8f", 0, 0.4575, 0.6399]], "relaxed_in": "r²SCAN", "starting_structure": "a calculated one from the Alexandria database"}, "values": {"plasma_frequency_eV": 2.39, "rms_fermi_velocity_1e5_m_per_s": 2.93, "resistivity_times_mean_free_path_1e-16_ohm_m2": 27.7, "lowest_plasma_frequency_eV": 1.89, "highest_plasma_frequency_eV": 2.75, "resistivity_times_mean_free_path_along_best_axis_1e-16_ohm_m2": 22.5, "resistivity_times_mean_free_path_along_worst_axis_1e-16_ohm_m2": 40.5}, "ground_state": {"method": "r²SCAN", "program": "dft", "energy_above_hull_meV_per_atom": 4, "magnetic_order": "none"}, "notes_on_the_results": {"notes": ["The plasma frequency is 2.75 eV along b, 2.44 along a and 1.89 along c, with a root mean square of 2.39. On their own k-mesh, these sums have 0.58 states per eV and atom at the Fermi level.", "The resistivity times λ is 22.5 × 10⁻¹⁶ Ω m² along b, 25.5 along a and 40.5 along c, with a harmonic mean of 27.7."]}, "run_times": {"this_property": ["r²SCAN single point with band energies, 10 runs (26 atoms, 80 k-points): from 26 s (bands at 44 k-points) to 1.9 min (bands at 625 k-points) on 16 vCPUs (AMD EPYC), summing to 11 min.", "BoltzTraP2, band interpolation and Boltzmann transport, 5 runs (26 atoms, 12 bands): from 2 s (44 irreducible k-points) to 11 s (1,251 irreducible k-points) on 4 vCPUs (AMD EPYC), summing to 25 s.", "Together these used 2.9 vCPU-hours."]}}